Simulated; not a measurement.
{"formula": "Bi2O2(SO4)", "space_group": "C2/c", "property": "point defect", "of": {"defect": "interstitial Cu"}, "method": {"name": "r²SCAN supercell at one k-point, searched from several starting structures in PBEsol, corrected for its size, and set against HSE06's band edges", "program": "VASP 6.6.1, with our DFT code for the band edges and the permittivity, and pydefect 0.10.1 for the correction", "known_error": "This sort of defect wasn't checked systematically, but donors' levels deeper than 0.1 eV were 0.4 eV from measured ones on average, and anion vacancies' 0.6 eV; formation energies were 0.5 eV off for Schottky and Frenkel pairs, nearly all in halides, and a like calculation of neutral oxygen vacancies was 0.8 eV off."}, "notes": ["Charges from +3 to −1 were calculated, in a supercell of 90 atoms whose images lie 9.5 Å apart. There, at one mean-value k-point, away from Γ, VASP relaxed twelve defect structures with PBEsol, and then, with r²SCAN, the best at each charge that the defect held. A relaxation stops, often at its first step in the second functional, once it is predicted to gain under 4 meV more in the first or 8 meV in the second, and that gain is counted. One that runs out of steps may have up to 50 meV left. The size correction (after Kumagai and Oba) uses a static permittivity of 23 to 59 by axis.", "The band edges are HSE06's, by our DFT code, 4.0 eV apart. Aligned by the mean electrostatic potential, HSE06's valence-band top lies 0.52 eV below r²SCAN's, and its conduction-band bottom 0.19 eV above r²SCAN's, whose gap is 3.32 eV with the supercell's settings. These values leave out spin–orbit coupling, which narrows the ground state's gap by 0.65 eV. Unless it is said below, a deep level stays put while those edges move, so its depth changes by that edge's shift.", "Each charge's spin was chosen in PBEsol, at a k-point that splits degenerate levels, so a higher one may be the true one. Only its likeliest places were calculated, so a lower one may have been missed. Only the nearest neighbours are listed, so longer bonds may be left out.", "The remaining notes are on the crystal's structure and ground state.", "With spin–orbit coupling a gap in r²SCAN is usually too narrow, so it needn't be nearer the real one than the gap without."], "caution": "Some of these results are doubtful; see the notes after them.", "values": {"stable_charges": null, "transition_levels": null, "formation_energy_with_fermi_level_at_valence_band_top_eV": null, "formation_energy_with_fermi_level_in_mid_gap_eV": null}, "structure": {"cell": {"a": 14.227, "b": 4.229, "c": 8.191, "beta": 106.66}, "sites": [["Bi", "8f", 0.1678, -0.0115, 0.0833], ["S", "4e", 0, 0.4499, 0.25], ["O", "8f", 0.0084, 0.246, 0.4006], ["O", "8f", 0.09, 0.3561, 0.7826], ["O", "8f", 0.248, 0.4735, 0.622]], "relaxed_in": "r²SCAN", "starting_structure": "a calculated one from the Open Quantum Materials Database"}, "ground_state": {"method": "r²SCAN", "program": "our DFT code", "energy_above_hull_meV_per_atom": 0, "magnetic_order": "none"}, "notes_on_the_results": {"notes": ["The defect's levels aren't settled, since at a charge of −1 a run didn't finish or didn't settle.", "The study goes on without counting those runs of the defect, so none of the numbers below is settled. As the Fermi level rises through the gap, the defect's charge goes from +3 to +2, then +1, then −1. (+3/+2) lies 0.27 eV above the valence-band top and 3.77 eV below the conduction-band bottom. (+2/+1) lies 1.17 eV above the valence-band top and 2.87 eV below the conduction-band bottom. (+1/−1) lies 3.38 eV above the valence-band top and 0.65 eV below the conduction-band bottom. It takes more than one electron at once (negative U), and there the charge 0 lies 0.46 eV higher.", "At a charge of +1, it has 4 O at 1.93 to 2.32 Å. At a charge of +2, with one unpaired electron and 56% of the atoms' spin on one Cu, it has 4 O at 1.87 to 2.13 Å. At a charge of +3, it has 4 O at 1.83 to 2.13 Å. At a charge of −1, it has 2 O at 1.99 Å.", "Formation energy, not settled: 2.11 eV with the Fermi level in mid-gap (−1.34 eV at the valence-band top and 2.82 eV at the conduction-band bottom), under the conditions of growth that favour the defect most, with a chemical potential, counted from the element at 0 K, of 0.00 eV for Cu, in equilibrium with elemental Cu. Where the energy is below zero, the defect would form until it had moved the Fermi level.", "At a charge of +2 the defect can capture an electron from the conduction-band bottom, which frees 2.87 eV. Its luminescence isn't settled, since its levels aren't, so these numbers are only for information. The atoms then move, by 3.5 amu^½ Å in mass-weighted distance, and give 0.86 eV to phonons, so the emission peaks at 2.01 eV. Of that relaxation, 0.33 eV is the correction for the cell's size, mostly for the ions' polarisation beyond it. The motion and its forces are only those within the cell. By the forces that set off that motion, the phonons' mean energy is 61 meV, and so the Huang–Rhys factor is 14. That makes the band 0.54 eV wide at half its height in the cold, and 0.59 eV at 300 K. The two states' parabolas cross 1.2 eV up, which is the classical barrier to capture without light. Any error in HSE06's gap passes into these energies.", "At a charge of −1 at least one starting structure didn't settle, or rearranged the whole cell, and is left out. Where Cu has a partly filled d or f shell, its levels are less sure, since r²SCAN misplaces such a shell. That near the valence-band top, and at so high a charge, (+3/+2) may not lie in the gap at all, given the error of the correction for the cell's size.", "The remaining notes are on the crystal's structure and ground state.", "Without spin–orbit coupling, a wide gap in r²SCAN of an oxide of Bi is typically within about 10% of the measured edge of absorption."]}, "run_times": {"this_property": ["Our DFT code, r²SCAN single point (18 atoms, 36 k-points): 14 s on 4 vCPUs (Intel Xeon Platinum 8259CL).", "Our DFT code, HSE06 single point with band energies (18 atoms, 25 k-points, bands at 5 k-points): 57 s on 16 vCPUs (AMD EPYC).", "Our DFT code, r²SCAN single point with band energies (18 atoms, 80 k-points, bands at 4 k-points): 14 s on 4 vCPUs (AMD EPYC).", "Our DFT code, r²SCAN DFPT Γ-point phonons, permittivity and Born charges with their ground state (18 atoms, 36 k-points, further k-points of its own for the field's response): 30 s on 16 vCPUs (AMD EPYC).", "Our DFT code, r²SCAN DFPT Γ-point phonons with their ground state (18 atoms, 144 k-points): 60 s on 16 vCPUs (AMD EPYC).", "pydefect, finite-size charge corrections, 16 runs: 2 to 4 s each on 4 vCPUs, summing to 46 s.", "Its runs, timed or not, include those on the perfect crystal, and any on an element, but not those behind its hull of competing phases."]}}